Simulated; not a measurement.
{"formula": "CuAlS2", "space_group": "I-42d", "property": "the elastic constants, and the bulk, shear and Young's moduli, in a hybrid", "method": {"name": "small strains in a hybrid, starting from the crystal as relaxed in r²SCANh", "program": "dft", "run_in": "r²SCANh", "as_run": ["The DFT code strained the relaxed crystal in r²SCANh. Its stresses are corrected for a coarse k-mesh by runs of r²SCAN."], "in_general": "The crystal is strained slightly along each independent direction, in the hybrid that relaxed it and its own magnetic order. Each cell's atoms are relaxed on a coarse k-mesh, and r²SCAN's change of stress on a fine one corrects for that, except in a magnetic or correlated insulator, or where a strain nearly closes r²SCAN's gap. The moduli are Hill's means at 0 K. The DFT code relaxes the crystal and each strained cell's atoms, and gives the stresses. Our own scripts combine them and fit the constants."}, "notes": ["The DFT code strained the relaxed crystal in r²SCANh. Its stresses are corrected for a coarse k-mesh by runs of r²SCAN."], "structure": {"cell": {"a": 5.304, "c": 10.462}, "sites": [["Cu", "4a", 0, 0, 0], ["Al", "4b", 0, 0, 0.5], ["S", "8d", 0.2589, 0.25, 0.125]], "relaxed_in": "r²SCANh", "starting_structure": "a measured one from the Crystallography Open Database"}, "values": {"bulk_modulus_in_GPa": 87, "shear_modulus_in_GPa": 38, "Young's_modulus_in_GPa": 100}, "notes_on_the_results": {"notes": ["Elastic constants in GPa (atoms relaxed under strains of about 1%, x along a and y in the plane of a and b): C₁₁ = 117, C₁₂ = 68.8, C₁₃ = 73.0, C₃₃ = 123, C₄₄ = 52.8, C₆₆ = 51.9.", "A polycrystal, by Hill's mean: bulk modulus 87.3 GPa, shear modulus 38.1 GPa, Young's modulus 99.8 GPa, Poisson's ratio 0.31.", "Held at the hybrid's lattice and not its own, and with its atoms relaxed, r²SCAN gives a bulk modulus of 87.4 GPa and a shear modulus of 38.3 GPa."]}, "run_times": {"this_calculation": ["r²SCAN relaxation in a fixed cell for the elastic constants, 3 runs (8 atoms, 147 k-points): from 15 s (3 steps) to 73 s (6 steps) on 4 vCPUs, summing to 2.3 min.", "r²SCAN relaxation in a fixed cell for the elastic constants, 2 runs (8 atoms, 147 k-points, 5 steps): 11 to 26 s each on 16 vCPUs.", "r²SCANh relaxation in a fixed cell for the elastic constants, 4 runs (8 atoms, 32 k-points): from 35 s to 70 s (both of those: 2 steps) on 16 vCPUs, summing to 3.6 min.", "r²SCAN single point for the elastic constants, 8 runs (8 atoms): from 7 s (32 k-points) to 11 s (147 k-points) on 4 vCPUs (AMD EPYC), summing to 65 s.", "Together these used 81 vCPU-minutes."]}}